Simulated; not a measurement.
{"formula": "KSb4F13", "space_group": "I4/m", "property": "orbital make-up of the electronic states", "method": {"name": "r²SCAN+rVV10, with Löwdin's projections of the states", "program": "our DFT code", "known_error": "In our tests on 61 crystals, our DFT code and VASP agreed within 0.05 eV on a centre and 1 point on a share nine times in ten, but another choice of orbitals often changes a share by 10 to 60% of itself, and typically moves a centre by 0.1 eV, or by 0.3 for an early metal's d and 0.7 for a metal's p."}, "notes": ["Our DFT code projects the states on free atoms' orbitals, made orthogonal by Löwdin's method, and our own script averages over energy, so counts and shares are approximate.", "A shell's centre is the mean energy of the middle 80% of its filled states, over all its element's atoms, and its marks are the means around their 10% and 90% points. Its count includes its share of the bonds, so a formally empty shell has one too.", "What a shell has below the lowest energy that is counted, as in the 2s bands of N, O and F, is left out, so its count can be short.", "Energies are from the valence-band top, and states are counted down to −12 eV, or −17 for K 3p and Sb 5s. A shell may have gaps between its marks, so its centre is a mean and needn't be a level. Weight in a distant band can pull a mark far out, and the centre too.", "The shares of the highest filled and the lowest empty state are means over any states that are degenerate with them. Those within 0.3 eV can differ, since a flatter band nearby can outweigh that state.", "The rest of the states lies in shells that aren't named, such as most elements' outer s, or in no orbital, as between the atoms. Most metals' empty p shells aren't projected on, so their neighbours' counts and shares take in part of that weight.", "These states are calculated without spin–orbit coupling, which would split Sb 5p.", "The remaining notes are on the crystal's structure and ground state.", "A real form can lie above another if it is made at high pressure or temperature. DFT can also misrank two forms, as r²SCAN puts rutile above anatase, and hcp Co above bcc.", "The gap of a halide in r²SCAN+rVV10 is typically 25 to 35% too narrow, by our tests."], "caution": "The crystal's structure or ground state is in some doubt; see the notes after the results.", "structure": {"cell": {"a": 9.913, "c": 5.556}, "sites": [["K", "2a", 0, 0, 0], ["Sb", "8h", 0.2256, 0.4944, 0], ["F", "2b", 0, 0, 0.5], ["F", "8h", 0.0683, 0.6178, 0], ["F", "16i", 0.1123, 0.2041, 0.2516]], "relaxed_in": "r²SCAN+rVV10", "starting_structure": "a calculated one from the Materials Project"}, "values": {"filled_shells": {"K 3p": {"electrons_per_atom": 6.0, "centre_eV": -9.84, "lower_mark_eV": -9.9, "upper_mark_eV": -9.8}, "Sb 5s": {"electrons_per_atom": 1.7, "centre_eV": -4.69, "lower_mark_eV": -7.7, "upper_mark_eV": -0.2}, "Sb 5p": {"electrons_per_atom": 1.2, "centre_eV": -3.26, "lower_mark_eV": -4.5, "upper_mark_eV": -0.2}, "F 2p": {"electrons_per_atom": 5.6, "centre_eV": -2.86, "lower_mark_eV": -5.0, "upper_mark_eV": -1.2}}, "shares_within_0.3_eV_of_the_valence_band_top_percent": {"F 2p": 51, "Sb 5s": 33, "Sb 5p": 14, "the rest": 1}, "shares_within_0.3_eV_of_the_conduction_band_bottom_percent": {"Sb 5p": 75, "F 2p": 13, "Sb 5s": 1, "the rest": 12}, "shares_of_the_highest_filled_state_percent": {"F 2p": 50, "Sb 5s": 34, "Sb 5p": 15, "the rest": 1}, "shares_of_the_lowest_empty_state_percent": {"Sb 5p": 73, "F 2p": 14, "the rest": 13}}, "ground_state": {"method": "r²SCAN+rVV10", "program": "our DFT code", "energy_above_hull_meV_per_atom": 63, "magnetic_order": "none"}, "notes_on_the_results": {"notes": ["The highest energy at which K 3p holds most of the states is −9.77 eV, and the next band begins 1.90 eV above that.", "The remaining notes are on the crystal's structure and ground state.", "The crystal lies 63 meV per atom above another structure of this formula, one from the Materials Project in space group I-4."]}, "run_times": {"this_property": ["Our DFT code, r²SCAN+rVV10 single point with density of states (18 atoms, 5×5×5 k-mesh, 12×12×12 k-mesh for the density of states): 36 s on 16 vCPUs (AMD EPYC)."]}}